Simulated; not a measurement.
{"formula": "Cs2PbF5", "space_group": "Immm", "property": "electric field gradients and quadrupole couplings", "method": {"name": "r²SCAN", "program": "dft", "known_error": "In our tests on 74 crystals, 83 quadrupole couplings of various elements lay typically 10% from the measured ones, and within 25% four times in five, though small ones can be far off."}, "notes": ["The gradients are for atoms at rest. Vzz is the tensor's principal value of largest size. A coupling is the size of eQVzz/h, for the isotope's tabulated quadrupole moment Q (Stone, IAEA, INDC(NDS)-0833, 2021). A site's number counts its element's sites in the structure's order.", "Spin–orbit coupling is left out, which can move the gradients at and beside Pb. In our tests it moved some heavy elements' by next to nothing, and Bi's in Bi₂Se₃ by over half.", "We haven't compared a gradient at Pb with measurement, so the known error doesn't cover it."], "caution": "Some of these results are doubtful; see the notes after them.", "structure": {"cell": {"a": 4.536, "b": 6.771, "c": 12.739}, "sites": [["Cs", "4i", 0, 0, 0.33], ["Pb", "2a", 0, 0, 0], ["F", "2b", 0, 0.5, 0.5], ["F", "8l", 0, 0.2282, 0.1261]], "relaxed_in": "r²SCAN", "starting_structure": "a calculated one from the Alexandria database"}, "values": {"sites": {"Cs": {"Vzz_1e21_V_per_m2": 6.78, "asymmetry": 0.05, "Vzz_axis": "along c", "isotope": "133Cs", "quadrupole_coupling_size_MHz": 0.563, "highest_NQR_line_MHz": 0.121}, "Pb": {"Vzz_1e21_V_per_m2": 16.1, "asymmetry": 0.3}, "F1": {"Vzz_1e21_V_per_m2": 15.5, "asymmetry": 0.04}, "F2": {"Vzz_1e21_V_per_m2": 8.47, "asymmetry": 0.02}}}, "ground_state": {"method": "r²SCAN", "program": "dft", "energy_above_hull_meV_per_atom": 71, "magnetic_order": "none"}, "notes_on_the_results": {"notes": ["At Pb, F1 and F2, a coarser mesh of k-points may change the gradient by up to a quarter, or by 0.04 × 10²¹ V/m² where it is small.", "The remaining notes are on the crystal's structure and ground state.", "In our runs, under 1% of the halogen-rich crystals that began from a measured structure were metals without moments. So the real crystal may distort, split its valences or take moments, and have a gap, though HSE06 seldom opened one in such a metal's own structure."]}, "run_times": {"this_property": ["r²SCAN single point with electric field gradients, 2 runs (8 atoms): 8 s (1,024 k-points) and 25 s (2,304 k-points) on 16 vCPUs (Intel Xeon)."]}}